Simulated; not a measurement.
{"formula": "BaMg9Ga2", "space_group": "I4_1/amd", "property": "orbital make-up of the electronic states", "method": {"name": "r²SCAN, with Löwdin's projections of the states", "program": "our DFT code", "known_error": "In our tests on 61 crystals, our DFT code and VASP agreed within 0.05 eV on a centre and 1 point on a share nine times in ten, but another choice of orbitals often changes a share by 10 to 60% of itself, and typically moves a centre by 0.1 eV, or by 0.3 for an early metal's d and 0.7 for a metal's p."}, "notes": ["Our DFT code projects the states on free atoms' orbitals, made orthogonal by Löwdin's method, and our own script averages over energy, so counts and shares are approximate.", "A shell's centre is the mean energy of the middle 80% of its filled states, over all its element's atoms, and its marks are the means around their 10% and 90% points. Its count includes its share of the bonds, so a formally empty shell has one too.", "Energies are from the Fermi level, and states are counted down to −17 eV. A shell may have gaps between its marks, so its centre is a mean and needn't be a level. Weight in a distant band can pull a mark far out, and the centre too.", "Densities of states are of both spins, and are converged to about 5%, except beside narrow peaks and in dips. Those at the Fermi level are averaged over about 0.1 eV, so beside a steep edge they take in its tail.", "The empty d shell of Ba is projected on for the shares, and not for the counts.", "The d shell of Ba is wide enough to take in part of the neighbours' states, so its weight at the Fermi level can be too high.", "These states are calculated without spin–orbit coupling, which would split Ba 5p."], "caution": "Some of these results are doubtful; see the notes after them.", "values": {"filled_shells": {"Ba 5p": {"electrons_per_atom": 6.0, "centre_eV": -14.15, "lower_mark_eV": -14.2, "upper_mark_eV": -14.1}, "Ga 4s": {"electrons_per_atom": 1.7, "centre_eV": -6.44, "lower_mark_eV": -8.1, "upper_mark_eV": -2.5}, "Ga 4p": {"electrons_per_atom": 3.8, "centre_eV": -2.53, "lower_mark_eV": -4.9, "upper_mark_eV": -0.9}}, "states_at_the_fermi_level_per_eV_per_atom": 0.4, "mean_states_per_eV_per_atom_in_ranges_from_the_fermi_level": {"−1.5 to 0 eV": 0.38, "−0.3 to 0 eV": 0.34, "0 to 0.3 eV": 0.49, "0 to 1.5 eV": 0.48}, "shares_at_the_fermi_level_percent": {"Ba 5d": 20, "Ga 4p": 14, "Ga 4s": 4, "the rest": 63}, "states_at_the_fermi_level_per_eV_per_atom_of_its_element": {"Ba 5d": 0.95, "Ga 4s": 0.1, "Ga 4p": 0.33}}, "structure": {"origin_choice": 2, "cell": {"a": 12.061, "c": 7.851}, "sites": [["Ba", "4a", 0, 0.75, 0.125], ["Mg", "4b", 0, 0.25, 0.375], ["Mg", "32i", 0.1238, 0.0499, 0.1882], ["Ga", "8d", 0, 0, 0.5]], "relaxed_in": "r²SCAN", "starting_structure": "a calculated one from the Alexandria database"}, "ground_state": {"method": "r²SCAN", "program": "our DFT code", "energy_above_hull_meV_per_atom": 23, "magnetic_order": "none"}, "notes_on_the_results": {"notes": ["Within 1.5 eV of the Fermi level the density of states, per eV and atom and averaged over about 0.1 eV, is highest (0.58) at −1.25 eV. Within 1.5 eV of the Fermi level it is lowest (0.28) at −0.45 eV.", "The rest of the states lies in shells that aren't named, such as most elements' outer s, or in no orbital, as between the atoms. At the Fermi level it is so large that the named shells are a poor description. Most metals' empty p shells aren't projected on, so their neighbours' counts and shares take in part of that weight."]}, "run_times": {"this_property": ["Our DFT code, r²SCAN single point with density of states, 2 runs (24 atoms, 6×6×6 k-mesh, 10×10×10 k-mesh for the density of states): 37 s to 1.8 min each on 16 vCPUs.", "Of these, the runs added for the analysis of the shells (methods run: r²SCAN) used 9.9 vCPU-minutes.", "Of these, the runs added for the analysis of the Fermi level (methods run: r²SCAN) used 29 vCPU-minutes.", "A calculation may also rest on runs that weren't added for it."]}}